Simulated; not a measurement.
{"material": "HfGe₂ on AlAs(001)", "family": "semiconductors under one contact", "design": {"semiconductor": "AlAs", "face": "(001)", "contact": "HfGe2"}, "name": "HfGe₂ on AlAs(001)", "semiconductor": "AlAs", "semiconductor_face": "(001)", "contact": "HfGe2", "contact_structure": "C49", "contact_space_group": "Cmcm", "spin": "none, so any magnetic order is left out", "terminating_element": null, "segregated_element": null, "method": "Periodic cells of alternating semiconductor and contact, each with two interfaces and its own orientation of the contact, which takes the strain. The learned potential PET-MAD chose each cell's endings and arrangement. Our DFT code then relaxed all but the semiconductor's middle in r²SCAN (PAW, 480 eV). A barrier joins r²SCAN's Fermi level to the bulk's HSE06 band edges through the electrostatic potential in that middle, with spin–orbit coupling in the valence edge. It and the interface energy are means of the cell's two interfaces. The interface energy is against the bulk semiconductor and the strained contact, whose strain energy is the learned potential's, at the chemical potentials given, which are in the middle of any range that is left free, and against the pure element for any added atoms. That with no reservoir has each cell at the potentials that favour it least, of those that the two crystals allow. A relaxation has settled once its forces are under 0.12 eV/Å and the next step promises under 0.03 eV, or once they are under 0.35 eV/Å and two steps have gained under 0.03 eV.", "check_against_measurements": {"summary": "The calculated electron barriers were compared with 84 published values, for cleanly laid metals and a few silicides on 16 semiconductors, and their difference between two semiconductors under one contact was 0.42 eV off (root mean square), or 0.38 eV without two partly finished cases. Diamond, SiC, GaN and ZnO were then set aside, as their barriers had been 0.6 to 1.2 eV off in separate checks of changing the contact, and on the other eleven it was 0.30 eV off, against 0.58 eV for predicting none, with barriers that were 0.16 eV too low on average, and nearly 0.4 eV on ZnS, ZnTe and CdTe. The difference between two contacts on one III–V crystal was worse than predicting none, and so was that between two nitrides or other such compounds on Si or Ge. On Ge, counting a later comparison, six of the seven contacts that were calculated under 0.35 eV measure 0.49 to 0.60. The ordered alloys, InAs, GaSb, AlSb, AlP, BP, BAs, BeTe, CdSe, the polar faces of CdS, compound contacts on any of these but Si and Ge, hole barriers, interface energies and the effect of changing the face are unchecked.", "properties": {"electron barrier": {"bar": "missed, with an error in a change of 0.42 eV, against a bar of 0.40 and 1.50 for predicting no change, once two partly finished cases are counted", "least_change_taken_as_resolved": "0.45 eV"}}, "failed": {"a barrier's change between two contacts on one III–V crystal": "an error in a change of 0.22 eV, against a bar of 0.40 and 0.17 for predicting no change", "a barrier's change between two nitrides or other such compounds on Si or Ge": "an error in a change of 0.36 eV, against a bar of 0.40 and 0.26 for predicting no change"}}, "notes": ["with one cell, the barrier is that of the arrangement found, and another search could give a different one", "arsenic's chemical potential is against its layers as r²SCAN relaxed them, which lie much further apart than in grey arsenic", "every interface is clean and at 0 K; the search lets the outer 3 to 4 Å of each crystal mix, which for a reactive metal can take up most or all of the contact, as that may be only 11 Å thick", "the search is short and can miss the lowest arrangement, and the barriers have no image lowering or band bending", "the k-mesh is shifted to leave out the zone's centre, so states at a band's very edge aren't sampled; a negative barrier means that the Fermi level lies in the band, and its size is rough", "VASP supplied the band edges' small steps from the k-mesh to the true extrema, and the spin–orbit shift"], "caution": "Some of these results are doubtful; see the notes after them.", "electron_barrier_eV": 0.94, "hole_barrier_eV": 1.05, "hse06_band_gap_eV": 1.99, "interface_energy_J_per_m2": 0.02, "interface_energy_with_no_reservoir_J_per_m2": 0.93, "values_are": "means over the cells", "cells_without_a_result": 0, "barrier_standard_error_eV": 0.14, "barrier_standard_error_is": "from the 0.14 eV by which such a contact's cells usually scatter", "chemical_potentials_against_the_elements_eV": {"Al": -0.63, "As": -0.63, "Hf": -0.72, "Ge": -0.36}, "cells": [{"contact_face": "(010)", "contact_strains_percent": [-4.2, -5.2], "area_angstrom2": 64.4, "formula": "Al32As38Ge30Hf20", "electron_barrier_eV": 0.94, "hole_barrier_eV": 1.05, "interface_energy_J_per_m2": 0.02, "k_mesh": [4, 4, 1], "largest_force_eV_per_angstrom": 0.035, "relaxation_settled": true, "thickest_mixed_layer_angstrom": 0.0, "contact_atoms": 50, "contact_atoms_over_3.6_angstrom_from_the_semiconductors": 40, "structure_from_the_learned_potential": {"lattice_angstrom": [[8.028, 0.0, 0.0], [0.0, 8.028, 0.0], [-3.21, -1.599, 38.055]], "species": ["Ge", "Ge", "Ge", "Ge", "Ge", "Ge", "Ge", "Ge", "Ge", "Ge", "Hf", "Hf", "Hf", "Hf", "Hf", "As", "As", "As", "As", "As", "Al", "Al", "Al", "Al", "As", "As", "As", "As", "Al", "Al", "Al", "Al", "As", "As", "As", "As", "Al", "Al", "Al", "Al", "As", "As", "As", "As", "Al", "Al", "Al", "Al", "As", "As", "As", "As", "Al", "Al", "Al", "Al", "As", "As", "As", "As", "Al", "Al", "Al", "Al", "As", "As", "As", "As", "Al", "Al", "Al", "Al", "As", "As", "As", "As", "Al", "Al", "Al", "Al", "As", "As", "As", "As", "As", "Hf", "Hf", "Hf", "Hf", "Hf", "Ge", "Ge", "Ge", "Ge", "Ge", "Ge", "Ge", "Ge", "Ge", "Ge", "Hf", "Hf", "Hf", "Hf", "Hf", "Ge", "Ge", "Ge", "Ge", "Ge", "Ge", "Ge", "Ge", "Ge", "Ge", "Hf", "Hf", "Hf", "Hf", "Hf"], "cartesian_positions_angstrom": [[8.028, 6.019, -15.131], [4.814, 4.411, -15.107], [4.014, 2.005, -15.103], [3.214, 7.627, -15.107], [0.794, 0.409, -15.094], [2.414, 5.222, -15.098], [7.234, 3.6, -15.093], [5.614, 6.815, -15.098], [6.425, 1.195, -15.091], [1.602, 2.816, -15.092], [6.427, 5.188, -12.948], [1.6, 6.845, -12.947], [3.196, 3.623, -12.912], [4.83, 0.382, -12.912], [8.024, 2.003, -12.797], [2.45, 1.22, -11.933], [5.571, 2.788, -11.927], [0.78, 4.517, -11.86], [7.244, 7.519, -11.861], [4.009, 6.017, -11.652], [2.076, 5.734, -9.998], [5.948, 6.304, -10.001], [1.348, 1.838, -9.83], [6.678, 2.168, -9.83], [6.159, 4.229, -8.565], [1.87, 7.81, -8.563], [2.119, 3.818, -8.504], [5.904, 0.191, -8.502], [4.136, 3.996, -7.123], [3.891, 0.016, -7.122], [0.086, 4.063, -7.091], [7.94, 7.976, -7.092], [4.014, 6.02, -5.71], [4.014, 2.005, -5.685], [8.027, 6.02, -5.637], [8.027, 2.006, -5.711], [6.021, 2.007, -4.257], [6.021, 6.021, -4.257], [2.007, 2.007, -4.257], [2.007, 6.021, -4.257], [6.021, 4.014, -2.838], [6.021, 0.0, -2.838], [2.007, 4.014, -2.838], [2.007, 0.0, -2.838], [0.0, 0.0, -1.419], [0.0, 4.014, -1.419], [4.014, 0.0, -1.419], [4.014, 4.014, -1.419], [0.0, 2.007, 0.0], [0.0, 6.021, 0.0], [4.014, 2.007, 0.0], [4.014, 6.021, 0.0], [2.007, 6.021, 1.419], [2.007, 2.007, 1.419], [6.021, 6.021, 1.419], [6.021, 2.007, 1.419], [2.007, 0.0, 2.838], [2.007, 4.014, 2.838], [6.021, 0.0, 2.838], [6.021, 4.014, 2.838], [4.014, 4.014, 4.257], [4.014, 0.0, 4.257], [8.028, 4.014, 4.257], [8.028, 0.0, 4.257], [4.014, 6.02, 5.637], [4.014, 2.007, 5.711], [8.029, 6.02, 5.712], [8.027, 2.007, 5.687], [5.971, 6.107, 7.091], [2.058, 5.935, 7.092], [1.99, 1.887, 7.124], [6.038, 2.132, 7.125], [6.212, 0.114, 8.503], [1.814, 3.902, 8.506], [2.222, 7.89, 8.564], [5.808, 4.154, 8.568], [0.164, 7.376, 9.831], [7.864, 4.682, 9.836], [4.297, 0.069, 10.001], [3.731, 3.942, 10.001], [4.02, 2.006, 11.651], [2.519, 5.239, 11.858], [5.517, 6.8, 11.858], [0.789, 0.447, 11.928], [7.249, 3.564, 11.93], [0.006, 6.018, 12.798], [1.626, 2.824, 12.914], [6.411, 1.187, 12.914], [3.188, 7.62, 12.951], [4.846, 4.418, 12.952], [7.222, 7.621, 15.086], [0.816, 4.418, 15.086], [1.6, 6.812, 15.096], [6.437, 5.225, 15.097], [3.222, 3.605, 15.101], [4.815, 0.404, 15.101], [2.411, 1.207, 15.103], [5.627, 2.805, 15.104], [0.004, 2.005, 15.105], [4.018, 6.02, 15.127], [4.018, 2.003, 17.306], [7.233, 3.61, 17.296], [5.625, 6.82, 17.304], [2.409, 5.213, 17.304], [0.803, 0.395, 17.295], [4.822, 4.411, 18.161], [0.003, 6.017, 18.163], [6.427, 1.202, 18.158], [3.212, 7.622, 18.157], [1.61, 2.803, 18.159], [3.211, 3.614, 19.9], [6.422, 5.224, 19.901], [4.816, 0.406, 19.893], [1.603, 6.83, 19.899], [0.002, 2.01, 19.897], [4.012, 6.028, 20.752], [7.221, 7.635, 20.76], [5.62, 2.81, 20.753], [2.41, 1.204, 20.76], [0.802, 4.419, 20.751]]}, "structure_relaxed_in_r2scan": {"lattice_angstrom": [[8.028, 0.0, 0.0], [0.0, 8.028, 0.0], [-3.207, -1.606, 38.044]], "species": ["Ge", "Ge", "Ge", "Ge", "Ge", "Ge", "Ge", "Ge", "Ge", "Ge", "Hf", "Hf", "Hf", "Hf", "Hf", "As", "As", "As", "As", "As", "Al", "Al", "Al", "Al", "As", "As", "As", "As", "Al", "Al", "Al", "Al", "As", "As", "As", "As", "Al", "Al", "Al", "Al", "As", "As", "As", "As", "Al", "Al", "Al", "Al", "As", "As", "As", "As", "Al", "Al", "Al", "Al", "As", "As", "As", "As", "Al", "Al", "Al", "Al", "As", "As", "As", "As", "Al", "Al", "Al", "Al", "As", "As", "As", "As", "Al", "Al", "Al", "Al", "As", "As", "As", "As", "As", "Hf", "Hf", "Hf", "Hf", "Hf", "Ge", "Ge", "Ge", "Ge", "Ge", "Ge", "Ge", "Ge", "Ge", "Ge", "Hf", "Hf", "Hf", "Hf", "Hf", "Ge", "Ge", "Ge", "Ge", "Ge", "Ge", "Ge", "Ge", "Ge", "Ge", "Hf", "Hf", "Hf", "Hf", "Hf"], "cartesian_positions_angstrom": [[8.026, 6.019, -15.123], [4.815, 4.41, -15.11], [4.013, 2.005, -15.11], [3.212, 7.628, -15.112], [0.793, 0.413, -15.101], [2.416, 5.226, -15.104], [7.233, 3.598, -15.101], [5.61, 6.812, -15.105], [6.421, 1.197, -15.097], [1.605, 2.814, -15.096], [6.443, 5.185, -12.964], [1.582, 6.852, -12.965], [3.215, 3.622, -12.929], [4.811, 0.388, -12.93], [8.026, 2.005, -12.852], [2.43, 1.246, -11.935], [5.596, 2.763, -11.934], [0.812, 4.519, -11.869], [7.214, 7.52, -11.868], [4.013, 6.019, -11.623], [2.066, 5.736, -9.995], [5.96, 6.307, -9.995], [1.355, 1.838, -9.84], [6.674, 2.176, -9.84], [6.153, 4.233, -8.562], [1.875, 7.809, -8.56], [2.113, 3.826, -8.503], [5.914, 0.189, -8.502], [4.13, 3.999, -7.124], [3.898, 0.015, -7.122], [0.082, 4.069, -7.091], [7.945, 7.971, -7.091], [4.014, 6.02, -5.704], [4.014, 2.007, -5.679], [8.028, 6.02, -5.63], [8.028, 2.006, -5.713], [6.021, 2.007, -4.257], [6.021, 6.021, -4.257], [2.007, 2.007, -4.257], [2.007, 6.021, -4.257], [6.021, 4.014, -2.838], [6.021, 0.0, -2.838], [2.007, 4.014, -2.838], [2.007, 0.0, -2.838], [0.0, 0.0, -1.419], [0.0, 4.014, -1.419], [4.014, 0.0, -1.419], [4.014, 4.014, -1.419], [0.0, 2.007, 0.0], [0.0, 6.021, 0.0], [4.014, 2.007, 0.0], [4.014, 6.021, 0.0], [2.007, 6.021, 1.419], [2.007, 2.007, 1.419], [6.021, 6.021, 1.419], [6.021, 2.007, 1.419], [2.007, 0.0, 2.838], [2.007, 4.014, 2.838], [6.021, 0.0, 2.838], [6.021, 4.014, 2.838], [4.014, 4.014, 4.257], [4.014, 0.0, 4.257], [8.028, 4.014, 4.257], [8.028, 0.0, 4.257], [4.014, 6.021, 5.63], [4.015, 2.007, 5.704], [8.028, 6.021, 5.714], [8.028, 2.007, 5.679], [5.965, 6.103, 7.092], [2.064, 5.938, 7.092], [1.993, 1.892, 7.123], [6.036, 2.122, 7.124], [6.208, 0.105, 8.505], [1.822, 3.907, 8.505], [2.226, 7.896, 8.56], [5.805, 4.145, 8.561], [0.17, 7.375, 9.839], [7.861, 4.667, 9.839], [4.297, 0.058, 9.998], [3.733, 3.954, 9.998], [4.017, 2.006, 11.622], [2.516, 5.207, 11.873], [5.52, 6.834, 11.872], [0.761, 0.422, 11.935], [7.274, 3.59, 11.934], [0.003, 6.02, 12.855], [1.62, 2.803, 12.93], [6.415, 1.21, 12.93], [3.184, 7.601, 12.966], [4.852, 4.44, 12.966], [7.223, 7.626, 15.102], [0.811, 4.414, 15.101], [1.597, 6.813, 15.101], [6.438, 5.226, 15.102], [3.224, 3.603, 15.107], [4.81, 0.409, 15.105], [2.408, 1.204, 15.114], [5.626, 2.808, 15.115], [0.003, 2.006, 15.11], [4.017, 6.02, 15.128], [4.018, 2.007, 17.312], [7.234, 3.614, 17.304], [5.626, 6.825, 17.302], [2.406, 5.215, 17.304], [0.801, 0.401, 17.301], [4.821, 4.416, 18.157], [0.002, 6.021, 18.161], [6.427, 1.207, 18.154], [3.211, 7.625, 18.152], [1.608, 2.805, 18.155], [3.215, 3.609, 19.891], [6.425, 5.217, 19.896], [4.82, 0.401, 19.883], [1.607, 6.824, 19.892], [0.007, 2.004, 19.892], [4.015, 6.024, 20.743], [7.225, 7.63, 20.746], [5.624, 2.802, 20.746], [2.414, 1.199, 20.746], [0.808, 4.413, 20.737]]}}], "notes_on_the_results": {"notes": ["in cell 1 the two interfaces together are rich in the semiconductor's anions, as the search could choose among a face's endings and add atoms; a real contact with fewer to draw on could have another barrier", "the search could add or remove atoms at the chemical potentials given, as if from a reservoir, and the interface energy includes what that gained; had the two crystals been their only source, with pure elements left over, the same cells would give 0.93 J/m², or less if those elements reacted in turn"]}, "run_times": ["structure search with the learned potential PET-MAD (120 atoms): 1,014 s on 16 vCPUs (AMD EPYC).", "r²SCAN relaxation in our DFT code (120 atoms): 135 s on 16 vCPUs (AMD EPYC).", "r²SCAN single point in our DFT code (120 atoms): 935 s on 16 vCPUs (AMD EPYC)."]}